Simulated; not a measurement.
{"formula": "SiO2", "space_group": "Cc", "property": "elastic stiffness", "method": {"name": "r²SCAN, from the stresses under small strains with the atoms relaxed, at 0 K", "program": "dft", "known_error": "In our tests of r²SCAN on semiconductors and insulators without moments, the bulk modulus was typically 6% from the measured one (167 crystals), and the shear modulus 4%, mostly too high (57)."}, "notes": ["The remaining notes are on the crystal's structure and ground state.", "A real form can lie above another if it is made at high pressure or temperature. DFT can also misrank two forms, as r²SCAN puts rutile above anatase, and hcp Co above bcc.", "The gap in r²SCAN is typically 20 to 30% too narrow, by our tests."], "caution": "Some of these results are doubtful; see the notes after them.", "structure": {"cell": {"a": 18.546, "b": 5.013, "c": 23.824, "beta": 105.89}, "sites": [["Si", "4a", 0, 0.0393, 0], ["Si", "4a", 0.0224, 0.4466, 0.2408], ["Si", "4a", 0.0267, 0.0542, 0.8155], ["Si", "4a", 0.0955, 0.4615, 0.5345], ["Si", "4a", 0.1437, 0.4416, 0.6708], ["Si", "4a", 0.1815, 0.0621, 0.3987], ["Si", "4a", 0.2242, 0.4374, 0.9765], ["Si", "4a", 0.2432, 0.0587, 0.1988], ["Si", "4a", 0.2998, 0.0404, 0.8334], ["Si", "4a", 0.3724, 0.0477, 0.6404], ["Si", "4a", 0.38, 0.4524, 0.0666], ["Si", "4a", 0.3951, 0.4584, 0.3727], ["O", "4a", 0.0314, 0.141, 0.2627], ["O", "4a", 0.0312, 0.3386, -0.0017], ["O", "4a", 0.0351, 0.3594, 0.7967], ["O", "4a", 0.0709, 0.1607, 0.514], ["O", "4a", 0.084, 0.4943, 0.7068], ["O", "4a", 0.0926, 0.0101, 0.3739], ["O", "4a", 0.1037, 0.4986, 0.6029], ["O", "4a", 0.1751, 0.4761, 0.0224], ["O", "4a", 0.1711, 0.1354, 0.6801], ["O", "4a", 0.1957, 0.3652, 0.4215], ["O", "4a", 0.2167, 0.1345, 0.9529], ["O", "4a", 0.2153, 0.3647, 0.194], ["O", "4a", 0.2201, 0.0163, 0.3463], ["O", "4a", 0.2916, 0.0007, 0.7649], ["O", "4a", 0.2943, 0.0117, 0.155], ["O", "4a", 0.3108, 0.4981, 0.0093], ["O", "4a", 0.3245, 0.3426, 0.8523], ["O", "4a", 0.3637, 0.1575, 0.371], ["O", "4a", 0.3732, 0.3522, 0.6187], ["O", "4a", 0.3807, 0.1479, 0.0887], ["O", "4a", 0.4398, -0.0013, 0.1985], ["O", "4a", 0.4428, 0.469, 0.9379], ["O", "4a", 0.4469, 0.4888, 0.3287], ["O", "4a", 0.4573, 0.4875, 0.5503]], "relaxed_in": "r²SCAN", "starting_structure": "a measured one from the Crystallography Open Database"}, "values": {"bulk_modulus_GPa": null, "shear_modulus_GPa": null, "young_modulus_GPa": null, "poisson_ratio": null, "elastically_stable": null, "elastic_constants_GPa": null, "density_g_per_cm3": 2.25}, "measured": ["Measured on SiO2 (hexagonal quartz-like): density 2.65 g/cm³.", "Measured on SiO2 (amorphous, fused quartz fiber): density 2.2 g/cm³."], "ground_state": {"method": "r²SCAN", "program": "dft", "energy_above_hull_meV_per_atom": 7, "magnetic_order": "none"}, "notes_on_the_results": {"notes": ["A strain of about 1% moves atoms by up to 0.27 Å, too far for the stresses to be taken as linear in it, so there are no reliable elastic constants. The crystal is very soft along that motion, or unstable. Atoms of the site O5, counting that element's sites in the structure's order, move furthest, one of them roughly along [101], under the strain ε₅ = −1.5%, ε₆ = +1.5% (x along a and y in the plane of a and b).", "A linear fit to the stresses all the same gives, in GPa, C₁₁ = 72.8, C₁₂ = 2.8, C₁₃ = −13.6, C₂₂ = 60.1, C₂₃ = −3.1, C₃₃ = 63.3, C₄₄ = 41.4, C₅₅ = 45.5, C₆₆ = 30.3, C₁₅ = −12.3, C₂₅ = −1.6, C₃₅ = 5.6, C₄₆ = 3.5 (atoms relaxed under strains of about 1%, x along a and y in the plane of a and b). Hill's mean of those gives a bulk modulus of 18.6 GPa and a shear modulus of 36.5 GPa. These numbers may be far off, and don't count as results.", "The remaining notes are on the crystal's structure and ground state.", "The crystal lies 7 meV per atom above another structure of this formula, a measured one (COD 9005017) in space group P3_221."]}, "run_times": {"this_property": ["r²SCAN relaxation in a fixed cell for the elastic constants, 4 runs (72 atoms, 24 k-points): from 6 s (5 steps) to 7 s (6 steps) on one H100 GPU, summing to 26 s.", "r²SCAN relaxation in a fixed cell for the elastic constants, 4 runs (72 atoms, 24 k-points): from 70 s (6 steps) to 3.3 min (14 steps) on 16 vCPUs, summing to 9.0 min.", "Together these used 2.4 vCPU-hours and 26 s of an H100."]}}